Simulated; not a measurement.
{"formula": "Rb4Pm3TmS8", "space_group": "R-3m", "property": "effective masses", "method": {"name": "r²SCAN+rVV10 without spin–orbit coupling or phonons, as the bare bands' conductivity masses, averaged over each edge's carriers at 300 K", "program": "Our DFT code and BoltzTraP2 26.3.1", "known_error": "We have no test with 4f electrons in the core, and in our tests against HSE06 with spin–orbit coupling, r²SCAN's mean masses were 8% off for the electrons of 12 semiconductors and 13% off for the holes of nine, which were mostly too light."}, "notes": ["A carrier's mass is the harmonic mean over directions.", "The distance to the next band is the least at one k-point, among the states within 0.1 eV of the edge.", "Real 4f levels, which are left out, can lie within the gap, and then take the place of a band edge.", "Spin–orbit coupling splits a degenerate valence top, and can make the holes' density-of-states mass lighter.", "The calculated cell is nearly 4 copies of a smaller one. That folds the bands, so the next band can be the same one, brought from another wavevector.", "The remaining notes are on the crystal's structure and ground state.", "Pm and Tm are calculated as trivalent, with their 4f electrons held in the core, so those moments and levels are left out. Their PAW files are pslibrary's, regenerated with an added f projector that was set by agreement with VASP.", "Tm's empty 4f level may really lie below the conduction band, and narrow the gap.", "The gap in r²SCAN+rVV10 is usually too narrow, unless a real 4f level lies inside it."], "values": {"electron_mass_mₑ": 0.64, "electron_masses_by_direction_mₑ": {"in the ab plane": 0.58, "along c": 0.8}, "electron_density_of_states_mass_mₑ": 0.78, "effective_density_of_conduction_states_at_300_K_per_cm3": 1.7e+19, "distance_to_the_next_conduction_band_eV": 0.03, "hole_mass_mₑ": 0.89, "hole_masses_by_direction_mₑ": {"in the ab plane": 0.64, "along c": 4.0}, "hole_density_of_states_mass_mₑ": 1.8, "effective_density_of_valence_states_at_300_K_per_cm3": 5.9e+19, "distance_to_the_next_valence_band_eV": 0.0}, "structure": {"cell": {"a": 8.233, "c": 22.862}, "sites": [["Rb", "3a", 0, 0, 0], ["Rb", "9e", 0.5, 0, 0], ["Pm", "9d", 0.5, 0, 0.5], ["Tm", "3b", 0, 0, 0.5], ["S", "6c", 0, 0, 0.2333], ["S", "18h", 0.1619, 0.8381, 0.5652]], "relaxed_in": "r²SCAN+rVV10", "starting_structure": "a calculated one from the Alexandria database"}, "ground_state": {"method": "r²SCAN+rVV10", "program": "our DFT code", "energy_above_hull_meV_per_atom": 6, "magnetic_order_without_4f_moments": "none"}, "notes_on_the_results": {"notes": ["Two bands meet at the valence top, to within 5 meV."]}, "run_times": {"this_property": ["Our DFT code, r²SCAN+rVV10 single point with band energies, 6 runs (16 atoms, 25 k-points): from 4 s (bands at 19 k-points) to 26 s (bands at 112 k-points) on 16 vCPUs, summing to 89 s.", "BoltzTraP2, band interpolation and Boltzmann transport (16 atoms, 9 bands, 407 irreducible k-points): 10 s on 4 vCPUs (Intel Xeon).", "Together these used 24 vCPU-minutes."]}}